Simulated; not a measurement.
{"formula": "Tl2Hg3Se4", "space_group": "C2/c", "property": "relaxed structure and ground state", "method": {"name": "PBE", "program": "dft", "in_general": "The crystal is relaxed with density functional theory in a plane-wave PAW code, using PBE, a GGA functional, with spin. DFT starts from a learned potential's guess (PET-MAD or PET-OMat) where that lies near the starting structure, and from the starting structure too where the guess goes far. A few collinear magnetic orders are tried wherever a moment survives, and the relaxation keeps the starting symmetry unless such an order lowers it. All this is at 0 K, for perfectly ordered crystals, without zero-point energy, spin–orbit coupling, a Hubbard U or long-range dispersion forces.", "caveats": ["Spin–orbit coupling, which is left out, may narrow this gap. In our tests on 202 insulators with thallium, pooled over methods from PBE and r²SCAN to hybrids and G₀W₀, it took 0.15 eV off the gap in the median, and up to 1.0."]}, "values": {"volume_Å3_per_atom": 31.76, "density_g_per_cm3": 7.71, "formation_energy_eV_per_atom": -0.271, "band_gap_eV": 1.26, "least_direct_gap_eV": 1.43, "magnetic_order": "none"}, "structure": {"cell": {"a": 12.615, "b": 6.973, "c": 14.16, "beta": 113.38}, "sites": [["Tl", "8f", 0.1907, 0.0768, 0.0635], ["Hg", "4e", 0, 0.118, 0.25], ["Hg", "8f", 0.0553, 0.3936, 0.6508], ["Se", "8f", 0.0823, 0.3357, 0.424], ["Se", "8f", 0.1753, 0.1198, 0.7516]], "relaxed_in": "PBE", "starting_structure": "a measured one from the Crystallography Open Database", "before_relaxation": {"space_group": "C2/c", "cell": {"a": 11.977, "b": 6.926, "c": 13.203, "beta": 116.36}, "sites": [["Tl", "8f", 0.1648, 0.0865, 0.0456], ["Hg", "4e", 0, 0.1338, 0.25], ["Hg", "8f", 0.0625, 0.3835, 0.6529], ["Se", "8f", 0.0972, 0.3621, 0.4309], ["Se", "8f", 0.1828, 0.1018, 0.7631]]}}, "measured": ["Measured at an unlisted temperature: a = 11.977 Å, b = 6.926 Å, c = 13.203 Å and β = 116.36° (Johnsen et al., Chemistry of Materials, 2011; COD 4000818). The relaxed volume is 16.5% larger. In the measured cell, the relaxed fractional coordinates put every atom within 0.31 Å of its measured place."], "notes_on_the_results": {"notes": ["Relaxed Tl₂Hg₃Se₄: space group C2/c, 18 atoms in the primitive cell, 31.76 Å³ per atom, 7.71 g/cm³", "Neighbours: Tl has 4 Se at 3.07 to 3.45 Å and 1 Tl at 3.66 Å [TlSe₄, all to one side, with angles of 75 to 164°; 1 more Se at 3.95 Å]. Hg1 has 4 Se (2 at 2.72 and 2 at 2.76 Å) [HgSe₄ tetrahedron, angles 106 to 112°]. Hg2 has 3 Se (2 at 2.50 and 1 at 3.39 Å, the nearest two 169° apart) [HgSe₃, flat, with angles of 90, 101 and 169°; 1 more Se at 3.50 Å]. Se1 has 3 Hg (1 at 2.50, 1 at 2.72 and 1 at 3.39 Å, the nearest two 95° apart) and 2 Tl at 3.26 and 3.45 Å. Se2 has 2 Hg at 2.50 and 2.76 Å (99° apart) and 2 Tl at 3.07 and 3.27 Å. The shortest Hg–Hg distance is 3.60 Å.", "Formation energy: −0.271 eV per atom, from hcp Tl (space group P6_3/mmc), bcc Hg (space group Im-3m; PBE puts this form 12 meV per atom lower than α-Hg) and trigonal Se (space group P3_121).", "Magnetism: no moments survive from a start with parallel spins.", "Band gap (PBE): 1.26 eV, indirect, from the zone-boundary point k = (0.5, 0.5, 0) to Γ. The least direct gap is 1.43 eV, at Γ. Spin–orbit coupling, which is left out, may narrow this gap. In our tests on 202 insulators with thallium, pooled over methods from PBE and r²SCAN to hybrids and G₀W₀, it took 0.15 eV off the gap in the median, and up to 1.0. Here k is in the reciprocal axes of the conventional cell."]}, "run_times": {"this_calculation": ["PBE single point (18 atoms, 25 k-points, spin-polarised): 25 s on 4 vCPUs (AMD EPYC).", "PBE relaxation, 3 runs (18 atoms): from 8 s (25 k-points, 2 steps) to 19 s (25 k-points, 10 steps) on 16 vCPUs (AMD EPYC), summing to 43 s.", "PBE single point with band energies (18 atoms, 25 k-points, bands at 55 k-points): 22 s on 16 vCPUs (AMD EPYC).", "PBE single point with band energies (18 atoms, 25 k-points, bands at 12 k-points): 15 s on 4 vCPUs (AMD EPYC).", "Together these used 20 vCPU-minutes."]}}